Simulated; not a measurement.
{"formula": "LaCeBr4", "space_group": "P2/m", "property": "surface energy and work function", "of": {"face": "(0 0 1)", "termination": "2 Br, with LaCe at 1.89 Å beneath it as cut"}, "method": {"name": "r²SCAN+rVV10 on a slab", "program": "dft"}, "notes": ["The cut breaks no bond between nearest neighbours.", "The remaining notes are on the crystal's structure and ground state.", "r²SCAN leaves the 4f electron of trivalent Ce at the Fermi level, which can make an insulator a metal. A partly filled 4f shell has several states in r²SCAN, and a calculation can end in one that is up to 0.1 eV per atom above the lowest.", "Without a U, r²SCAN+rVV10 can turn an insulating oxide or halide with moments into a metal.", "r²SCAN+rVV10 can give a metal moments that are too large, or that the real one lacks, and can choose the wrong order."], "caution": "Some of these results are doubtful; see the notes after them.", "structure": {"cell": {"a": 7.166, "b": 4.018, "c": 7.256, "beta": 108.81}, "sites": [["La", "1a", 0, 0, 0], ["Ce", "1e", 0.5, 0.5, 0], ["Br", "2m", 0.2407, 0, 0.7254], ["Br", "2n", 0.2643, 0.5, 0.2765]], "relaxed_in": "r²SCAN+rVV10", "starting_structure": "a calculated one from the Alexandria database", "slab": {"atoms": 12, "thickness_A": 13.7, "surface_cell": {"a": 4.02, "b": 7.17, "gamma": 90.0}}}, "values": {"surface_energy_J_per_m2": null, "work_function_eV": null}, "ground_state": {"method": "r²SCAN+rVV10", "program": "dft", "energy_above_hull_meV_per_atom": 104, "magnetic_order": "ferromagnetic", "kind_of_order_is_decided_in_this_method": false}, "notes_on_the_results": {"notes": ["The slab, or the cell that it's set against, may not have kept the crystal's state of spins and orbitals. So its figures are unreliable, and none is given as a value.", "The slab is bare and stoichiometric. A learned potential (PET-OMat) chose its cut, and r²SCAN+rVV10 relaxed it from the crystal's own positions, with its middle held.", "The remaining notes are on the crystal's structure and ground state.", "The magnetic order is undecided, since the runs disagree on how the lowest states rank."], "on_the_method": {"known_error": "None applies, since it gives no value."}}, "run_times": {"this_property": ["The learned potential PET-OMat, first guess at the structure, which DFT may not use (6 atoms): 9 s on 4 vCPUs (AMD EPYC).", "The learned potential PET-OMat, screening and relaxations of candidate slabs, 3 runs (at most 96 atoms): from 48 s (1 face) to 4.8 min (14 faces) on 16 vCPUs (AMD EPYC), summing to 7.0 min.", "r²SCAN+rVV10 relaxation in a fixed cell, 3 runs (spin-polarised, cell with vacuum): from 4.7 min (12 atoms, 54 k-points, 3 steps) to 48 min (24 atoms, 27 k-points, 13 steps) on 16 vCPUs, summing to 62 min.", "r²SCAN+rVV10 single point, 4 runs (spin-polarised): from 4.9 min to 28 min (both of those: 12 atoms, 112 k-points, cell with vacuum) on 16 vCPUs, summing to 43 min.", "r²SCAN+rVV10 single point, 2 runs (spin-polarised): 7.1 min (12 atoms, 672 k-points) and 34 min (24 atoms, 56 k-points, cell with vacuum) on 32 vCPUs.", "r²SCAN+rVV10 single point, with its SCF unconverged (12 atoms, 112 k-points, spin-polarised, cell with vacuum): 10 min on 16 vCPUs (Intel Xeon).", "Together these used 55 vCPU-hours.", "These runs were for 3 cuts of its faces together."]}}